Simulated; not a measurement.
{"material": "P4/mmm MnAl(001) on I-42m Cu₂CdSnS₄(001)", "family": "metals on semiconductors and insulators", "design": {"substrate": "Cu2CdSnS4", "film": "MnAl", "fit": 1}, "method": "One abrupt interface between two stoichiometric slabs in vacuum, at 0 K, with the film strained to the substrate. Indices are on the axes of each space group's standard setting. Each crystal was relaxed beforehand in r²SCAN+rVV10 in VASP. The learned potential PET-MAD ranked its faces and endings, and with D3 chose the arrangement, and but for magnetic metals and some other magnets set the film's thinning and inner displacements and each slab's far face, which DFT holds as they are. r²SCAN+rVV10 in our DFT code (PAW, 480 eV, dipole correction) relaxed up to 6 Å on each side of the interface, and the same atoms of each slab alone, for up to three pairs of endings. The values are those of the pair with the highest work of separation less the cost of its two cuts, which is the potential's less what the bare slabs gain in DFT. Band edges are those of the unstrained bulk crystals in HSE06, plus any spin–orbit shift from r²SCAN in VASP, lined up by the atoms' potentials in each slab's middle, and followed to the interface along any field there.", "check_against_measurements": {"summary": "The barriers were compared with published measurements on 249 pairs, whatever face was measured and with a pair's two barriers related by its measured gap, and were 0.45 eV off for electrons and 0.53 for holes (root mean square), with the largest misses on wide gaps. Their differences between two substrates under one metal beat predicting none, though for electrons only narrowly without the gaps of over 5 eV, but those between two metals on one substrate didn't: they were 0.44 eV off against 0.38, though 70% of those measured at 0.2 eV or more had the right sign. The works were compared with those of 62 pairs, mostly from liquid drops on ceramics or glass and then raised by 28% (the median by which the solid metals' calculated surface energies exceed their liquids' measured surface tensions), and were 0.76 J/m² too high on average, most of all on nitrides, SiC and diamond, and their differences were worse than predicting none (1.04 against 0.54 J/m²). The dipole is unchecked. Where two metals' barriers were calculated to differ by 0.65 eV or more, the measured difference was typically a third of that, so a ranking of metals is the calculation's, and may not hold in real contacts. The 25 electron barriers that were calculated at 0.6 eV or less, with 1.5 eV or more for holes, were 0.5 eV too low on average. About a fifth of the library was added after this comparison: most of its magnets, ordered alloys and semimetals, every crystal of over 24 atoms, and those with Pr, Nd or a noble gas. Eleven electron barriers with those metals, seven of them Cr's, were then 0.77 eV off, or 0.43 without Cr on BN, which was 2.2 eV too low. Three more were stopped unfinished.", "properties": {"electron barrier": {"bar": "missed, with an error in a change of substrate of 0.63 eV, against a bar of 0.40 and 1.31 for predicting no change", "least_change_taken_as_resolved": "0.65 eV"}, "hole barrier": {"bar": "missed, with an error in a change of substrate of 0.80 eV, against a bar of 0.40 and 1.71 for predicting no change", "least_change_taken_as_resolved": "0.8 eV"}}, "failed": {"a barrier's change between two metals on one substrate": "an error of 0.44 eV, against a bar of 0.40 and 0.38 for predicting no change", "work of separation": "an error in a change of 1.04 J/m², against a bar of 0.45 and 0.54 for predicting no change"}}, "warnings": ["r²SCAN often makes a magnetic metal's moments too large, as it may MnAl's.", "Nothing tests how far the two crystals would react in time, or whether this interface could be grown. Other faces, endings or oxygen contents can give very different values."], "caution": "Some of these results are doubtful; see the notes after them.", "substrate": {"formula": "Cu2CdSnS4", "space_group": "I-42m", "lattice_lengths_A": [5.559, 5.559, 10.857], "face": "(001)", "cells_in_the_ending": 1, "outer_planes_before_relaxing": "Cu, S₂ at 1.2 Å, CdSn at 2.7 Å (the cut goes through a plane of Cu₂, and leaves it partly filled, with Cu)", "on_the_relaxed_bare_face": "each element's outermost atom lies at a depth of 0.0 Å for Cu, 0.1 Å for S, 1.6 Å for Cd and 1.6 Å for Sn", "hse06_gap_eV": 1.07, "r2scan_rvv10_gap_without_spin_orbit_coupling_eV": 0.29, "spin_orbit_coupling_included": true, "bare_ionisation_energy_eV": 5.59, "bare_electron_affinity_eV": 4.52}, "film": {"formula": "MnAl", "space_group": "P4/mmm", "lattice_lengths_A": [2.79, 2.79, 3.52], "face": "(001)", "cells_in_the_ending": 1, "outer_planes_before_relaxing": "Mn, Al at 1.8 Å", "on_the_relaxed_bare_face": "each element's outermost atom lies at a depth of 0.0 Å for Mn and 1.8 Å for Al", "note": "The lattice lengths are the unstrained crystal's, and the bare levels the strained film's.", "bare_work_function_eV": 3.82}, "fit": "4 cells of MnAl(001) on 1 of Cu₂CdSnS₄(001), with [010] along [100], in 30.9 Å² and 72 atoms; the film is strained by −0.4% and −0.4% in the plane and +0.4% along its normal", "values": {"electron_barrier_eV": 0.35, "hole_barrier_eV": 0.72, "work_of_separation_J_per_m2": 2.02, "shortest_distance_across_A": 2.41, "interface_dipole_eV": -1.05}, "standard_errors": {}, "definitions": {"electron_barrier_eV": "The substrate's conduction edge less the Fermi level.", "hole_barrier_eV": "The Fermi level less the substrate's valence edge.", "work_of_separation_J_per_m2": "The energy to part the interface into two relaxed slabs, with the film still strained.", "shortest_distance_across_A": "The shortest distance between an atom of the substrate and one of the film.", "interface_dipole_eV": "How far joining raises the film's levels against the substrate's, from where a common vacuum level puts them."}, "search": ["the learned potential PET-MAD, with D3's dispersion, relaxed 32 placings of 2 pairs of endings, and has a work of separation of 3.37 J/m² for this one", "Cu₂CdSnS₄ ends, before relaxing and in one cell of its face, in Cu, S₂ at 1.2 Å, CdSn at 2.7 Å (the cut goes through a plane of Cu₂, and leaves it partly filled, with Cu)", "MnAl ends, before relaxing and in one cell of its face, in Mn, Al at 1.8 Å", "the potential has no spin, and was given Cr in place of Mn", "in the search, magnetic MnAl kept its bulk's structure throughout"], "other_endings": [], "bonding": "shortest distance across 2.41 Å (Mn–S, the film's atom first); contacts within 1.17 times their covalent radii and 0.7 Å of both atoms' shortest: Mn–S 25.9 per nm² at 2.41–2.49 Å, Mn–Cu 12.9 per nm² at 2.53–2.89 Å", "magnetism": ["bulk MnAl is antiferromagnetic, with 3.1 µB on Mn, which came lowest from 6 collinear starts in VASP's r²SCAN before it was relaxed, by 30 meV for each magnetic atom; longer and non-collinear orders weren't tried, and the real crystal's may differ", "in our DFT code's spheres, which differ from VASP's, its magnetic atoms nearest the interface have 3.3 to 3.5 µB on Mn, against 3.8 µB on Mn at the bare face; inside the slab they have 3.0 µB on Mn", "MnAl's cells are counted as magnetic ones, and its slab's moments needn't cancel", "with spins started as in the bulk, the joined cell has 0.7 µB, and its parts 3.6"], "moments_of_the_structures_atoms_bohr_magnetons": [-0.0, -0.0, -0.0, -0.0, -0.0, -0.0, -0.0, -0.0, -0.0, -0.0, -0.0, -0.0, -0.0, -0.0, -0.0, -0.0, -0.0, -0.0, -0.0, -0.0, -0.0, -0.0, 0.0, 0.0, 0.0, -0.0, -0.0, -0.0, -0.0, -0.0, -0.0, -0.0, -0.0, -0.01, -0.01, -0.01, -0.02, -0.01, -0.0, 0.03, 0.03, -3.07, -0.0, 3.05, -0.01, -3.2, -0.02, 3.27, 0.02, -3.08, -0.0, 3.05, -0.0, -3.19, -0.02, 3.4, 0.02, -3.08, -0.0, 3.05, -0.01, -3.2, -0.02, 3.34, 0.03, -3.08, -0.0, 3.05, -0.01, -3.17, -0.02, 3.54], "structure": {"cell_A": [[5.559, 0.0, 0.0], [0.0, 5.559, 0.0], [0.0, 0.0, 53.76]], "symbols": "Cu S S Cd Sn S S Cu Cu S S Cd Sn S S Cu Cu S S Cd Sn S S Cu Cu S S Cd Sn S S Cu Cu S S Cd Sn S S Cu Al Mn Al Mn Al Mn Al Mn Al Mn Al Mn Al Mn Al Mn Al Mn Al Mn Al Mn Al Mn Al Mn Al Mn Al Mn Al Mn", "substrate_atoms": 40, "positions_from_the_learned_potential_A": [[0.0, 2.79, 7.17], [4.01, 1.35, 7.25], [1.57, 4.21, 7.25], [0.0, 5.56, 8.76], [2.78, 2.78, 8.79], [1.44, 1.43, 10.32], [4.13, 4.12, 10.32], [2.78, 5.55, 11.49], [0.0, 2.77, 11.49], [1.34, 4.22, 12.69], [4.22, 1.34, 12.69], [2.78, 2.78, 14.21], [5.56, 5.56, 14.21], [4.22, 4.22, 15.73], [1.34, 1.34, 15.73], [5.56, 2.78, 16.92], [2.78, 5.56, 16.92], [4.12, 1.44, 18.12], [1.44, 4.12, 18.12], [5.56, 5.56, 19.64], [2.78, 2.78, 19.64], [1.44, 1.44, 21.16], [4.12, 4.12, 21.16], [2.78, 5.56, 22.35], [5.56, 2.78, 22.35], [1.34, 4.22, 23.54], [4.22, 1.34, 23.54], [2.78, 2.78, 25.06], [5.56, 5.56, 25.06], [4.22, 4.22, 26.58], [1.34, 1.34, 26.58], [0.02, 2.78, 27.8], [2.77, 5.56, 27.77], [4.12, 1.43, 28.94], [1.42, 4.16, 28.98], [5.11, 5.16, 30.42], [3.06, 3.06, 30.45], [1.35, 3.83, 32.98], [4.16, 1.06, 32.99], [4.2, 3.86, 32.56], [1.37, 3.84, 46.59], [5.53, 5.23, 44.82], [1.37, 3.84, 43.05], [5.53, 5.23, 41.28], [1.37, 3.84, 39.51], [5.53, 5.23, 37.75], [1.37, 3.84, 35.98], [5.53, 5.23, 34.21], [4.14, 3.84, 46.59], [2.75, 5.23, 44.82], [4.14, 3.84, 43.05], [2.75, 5.23, 41.28], [4.14, 3.84, 39.51], [2.75, 5.23, 37.75], [4.14, 3.84, 35.98], [2.75, 5.23, 34.21], [1.37, 1.06, 46.59], [5.53, 2.45, 44.82], [1.37, 1.06, 43.05], [5.53, 2.45, 41.28], [1.37, 1.06, 39.51], [5.53, 2.45, 37.75], [1.37, 1.06, 35.98], [5.53, 2.45, 34.21], [4.14, 1.06, 46.59], [2.75, 2.45, 44.82], [4.14, 1.06, 43.05], [2.75, 2.45, 41.28], [4.14, 1.06, 39.51], [2.75, 2.45, 37.75], [4.14, 1.06, 35.98], [2.75, 2.45, 34.21]], "relaxed_positions_A": [[0.0, 2.79, 7.17], [4.01, 1.35, 7.25], [1.57, 4.21, 7.25], [0.0, 5.56, 8.76], [2.78, 2.78, 8.79], [1.44, 1.43, 10.32], [4.13, 4.12, 10.32], [2.78, 5.55, 11.49], [0.0, 2.77, 11.49], [1.34, 4.22, 12.69], [4.22, 1.34, 12.69], [2.78, 2.78, 14.21], [5.56, 5.56, 14.21], [4.22, 4.22, 15.73], [1.34, 1.34, 15.73], [5.56, 2.78, 16.92], [2.78, 5.56, 16.92], [4.12, 1.44, 18.12], [1.44, 4.12, 18.12], [5.56, 5.56, 19.64], [2.78, 2.78, 19.64], [1.44, 1.44, 21.16], [4.12, 4.12, 21.16], [2.78, 5.56, 22.35], [5.56, 2.78, 22.35], [1.34, 4.22, 23.54], [4.22, 1.34, 23.54], [2.78, 2.78, 25.06], [5.56, 5.56, 25.06], [4.22, 4.22, 26.58], [1.34, 1.34, 26.58], [0.05, 2.8, 27.81], [2.8, 5.59, 27.77], [4.13, 1.48, 28.94], [1.49, 4.16, 28.98], [5.1, 5.14, 30.27], [2.95, 2.95, 30.59], [1.12, 3.74, 32.85], [4.09, 0.85, 32.86], [4.33, 3.95, 32.49], [1.25, 3.73, 46.83], [5.42, 5.12, 45.06], [1.25, 3.73, 43.29], [5.42, 5.12, 41.52], [1.25, 3.73, 39.76], [5.43, 5.12, 37.94], [1.26, 3.72, 36.16], [5.42, 5.13, 34.44], [4.03, 3.73, 46.83], [2.64, 5.12, 45.06], [4.03, 3.73, 43.29], [2.64, 5.12, 41.52], [4.03, 3.73, 39.76], [2.64, 5.12, 37.97], [4.01, 3.72, 36.14], [2.65, 5.08, 34.28], [1.25, 0.95, 46.83], [5.42, 2.34, 45.06], [1.25, 0.95, 43.29], [5.42, 2.34, 41.52], [1.25, 0.95, 39.76], [5.43, 2.34, 37.96], [1.27, 0.96, 36.1], [5.39, 2.34, 34.33], [4.03, 0.95, 46.83], [2.64, 2.34, 45.06], [4.03, 0.95, 43.29], [2.64, 2.34, 41.52], [4.03, 0.95, 39.76], [2.64, 2.34, 37.97], [4.02, 0.96, 36.17], [2.66, 2.35, 34.23]], "largest_force_eV_per_A": 0.078}, "notes_on_the_results": {"known_limit": "Against measurements of liquid metals on crystals with a gap, this method's works of separation did worse than predicting no change. They are those of ideal, clean faces, and can be many times the measured ones, above all on diamond, SiC and nitrides. Our DFT code often warns that a k-mesh, which is shifted off Γ, lacks the crystal's symmetry. For 107 bulk crystals with that warning, the HSE06 gaps were within 0.1 eV of VASP's. Its effect on the slabs is untested. ", "warnings": ["Cu₂CdSnS₄'s bare levels, and so the dipole, are those of its partly filled plane, and may be far from a real surface's. So may the line-up, where the crystals hardly bond.", "The MnAl that is made as a ferromagnet has extra Mn (Fang et al., Sci. Rep. 8, 2525), which this crystal lacks.", "The joined cell has rearranged, moving an atom of S in Cu₂CdSnS₄ by 2.5 Å, and another search could end elsewhere.", "The crystals have begun to react or mix, and the values include that. These atoms have lost at least half of their shortest bonds to their own crystal, and are bonded to the other: 1 S of Cu₂CdSnS₄ (from Cd to Mn) and 1 S of Cu₂CdSnS₄ (from Sn to Mn)."]}, "run_times": ["structure search with the learned potential PET-MAD and D3 (72 atoms): 205 s on 16 vCPUs (AMD EPYC).", "r²SCAN+rVV10 potentials and edges of a bulk crystal in our DFT code (8 atoms): 5 s on 16 vCPUs (AMD EPYC).", "HSE06 band edges of a bulk crystal in our DFT code (8 atoms): 10 s on 16 vCPUs (AMD EPYC).", "r²SCAN+rVV10 relaxation of a slab in our DFT code, 2 runs (72 atoms): 2,853 to 3,636 s each on 16 vCPUs (AMD EPYC).", "r²SCAN+rVV10 single point of a slab in our DFT code, 3 runs (32 to 72 atoms): 12 to 653 s each on 16 vCPUs (AMD EPYC, Intel Xeon).", "r²SCAN+rVV10 relaxation of a slab in our DFT code, 2 runs (32 to 40 atoms): 28 to 84 s each on 16 vCPUs (Intel Xeon)."]}